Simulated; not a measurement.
{"reaction": "[Cd(OMe)2]2 → 2 Cd(OMe)2", "what": "Splitting the dimer of dimethoxocadmium, in the gas", "ligands": {"OMe": "methoxo"}, "about": "Each species is calculated as one uncharged molecule in vacuum, in its lowest form found, whatever its form in a real solid, liquid or vapour. Molecules are chosen to fill series, and some have never been made.", "series": ["Splitting the dimer of M(OMe)2, in the gas", "Splitting the dimer of CdZ2, in the gas"], "method": {"program": "The DFT code, in Gaussian basis sets, with all electrons and scalar relativity (X2C).", "structures": "Shapes, conformers and spins were searched with the learned potential OrbMol-v2. The lowest few of each spin were then relaxed in PBE0-D3(BJ), which also gave the harmonic vibrations. That used x2c-TZVPPall on C and H, and the energies' basis on other atoms.", "energies": "Single points on those structures, each with a search for lower electronic states, in x2c-TZVPPall (quadruple zeta from K on) with added diffuse functions, and with no counterpoise correction. Open shells are unrestricted, and so is a singlet where that lowers it. Each species has the spin that is lowest in ωB97M-V, which is the main method. ωB97M(2) is a double hybrid.", "CCSD(T)": "On restricted Hartree–Fock orbitals, in x2c-TZVPPall, plus MP2's change on going to x2c-QZVPPall with added diffuse functions. Hf to Hg instead have cc-pwCVTZ-PP and cc-pwCVQZ-PP, with core potentials. The valence is correlated, with any shells just under it, and the rest is frozen. It isn't extrapolated to a complete basis.", "thermal_terms": "An ideal gas at 1 bar, of rigid rotors with PBE0-D3(BJ)'s unscaled harmonic vibrations. The entropy of modes under about 100 cm⁻¹ is damped by Grimme's formula. Only one conformer counts, so entropies and free energies of floppy molecules are rough. All the methods share these terms, and the spin–orbit shift.", "charges_and_bond_orders": "Intrinsic charges and spin populations come from the DFT code's own form of intrinsic atomic orbitals, and bond orders are Wiberg–Mayer indices in similar orbitals.", "spin_orbit_coupling": "Its shift is that of self-consistent two-component PBE0, in a triple-zeta basis with spin–orbit core potentials on heavy atoms. A light degenerate radical has its first-order lowering instead, and a free F, Cl or Br atom has its hydride's shift plus that lowering (an atom's from the DFT code's built-in PBE atom)."}, "check_against_measurements": "This reaction counts as unchecked, as the check had too few cases like it. On 20 measured enthalpies of splitting dimers (halides of Li, Na, K, Al, Ga, In, Sn and Fe, and Al2Me6), ωB97M-V is off by a mean of 5 kJ/mol (3.1%), and passes the marks that were set beforehand.", "check_of_the_search": "Of 139 random reactions that were searched again, with 2.5 times the effort and other random starts, 0 of 263 species and 2 of 32 saddles came out over 4 kJ/mol lower. The largest fall in a barrier was 41 kJ/mol (13%). The reaction enthalpies moved by a mean of 0.1 kJ/mol (0.04%). That leaves out 1 whose repeat hadn't ended.", "products_less_reactants": {"enthalpy_at_298_K_kJ_per_mol": {"ωB97M-V": 156.0, "PBE0-D3(BJ)": 140.5, "r²SCAN-D4": 142.8, "ωB97M(2)": 154.2, "CCSD(T)": 154.5}, "agreement": "The 5 values agree on its sign. They span 16 kJ/mol, or 10% of ωB97M-V's.", "its_parts_kJ_per_mol": {"ωB97M-V electronic energy": 161.4, "spin–orbit shift": -0.2, "PBE0-D3(BJ) zero-point energy": -2.4, "heating to 298 K": -2.8}, "PBE0-D3(BJ)_entropy_at_298_K_J_per_mol_K": 165, "ωB97M-V_Gibbs_energy_at_1_bar_kJ_per_mol": {"298 K": 107, "500 K": 70, "700 K": 33}, "D3(BJ)_dispersion's_part_of_PBE0's_value_kJ_per_mol": 14.3}, "ceilings_on_the_rate": {"method": "A rough ceiling, as no path was searched: the equilibrium constant, times the rate at which the two products would rejoin if every collision of hard spheres 5 Å across did so, and at most kT/h. A barrier to rejoining, a change of spin or the need to line up makes the real rate lower, perhaps by powers of ten. It's the forward rate alone, in the high-pressure limit, so a small molecule at a reactor's pressure can be far slower, and a surface far faster. The rates aren't checked against measurements, and an error of 10 kJ/mol changes one 8-fold at 300 °C. The methods share their entropies, whose error can be tenfold too, and isn't in the spread.", "200 °C": {"log10_of_the_rate_per_s": {"ωB97M-V": 1.1, "PBE0-D3(BJ)": 2.8, "r²SCAN-D4": 2.5, "ωB97M(2)": 1.3, "CCSD(T)": 1.2}, "spread_across_methods_in_powers_of_ten": 1.7, "in_ωB97M-V": {"set_by": "the products' parting", "ΔH_kJ_per_mol": 153, "log10_of_the_prefactor_of_exp(−ΔH/RT)_per_s": 18.0}}, "300 °C": {"log10_of_the_rate_per_s": {"ωB97M-V": 4.2, "PBE0-D3(BJ)": 5.6, "r²SCAN-D4": 5.4, "ωB97M(2)": 4.3, "CCSD(T)": 4.3}, "spread_across_methods_in_powers_of_ten": 1.4, "in_ωB97M-V": {"set_by": "the products' parting", "ΔH_kJ_per_mol": 151, "log10_of_the_prefactor_of_exp(−ΔH/RT)_per_s": 18.0}}, "400 °C": {"log10_of_the_rate_per_s": {"ωB97M-V": 6.3, "PBE0-D3(BJ)": 7.5, "r²SCAN-D4": 7.3, "ωB97M(2)": 6.5, "CCSD(T)": 6.4}, "spread_across_methods_in_powers_of_ten": 1.2, "in_ωB97M-V": {"set_by": "the products' parting", "ΔH_kJ_per_mol": 150, "log10_of_the_prefactor_of_exp(−ΔH/RT)_per_s": 17.9}}}, "species": [{"species": "[Cd(OMe)2]2", "name": "dimethoxocadmium dimer", "formula": "C4H12Cd2O4", "spin": "singlet", "starts_relaxed": {"by the learned potential": 56, "by DFT, until clearly higher": 2}, "in_PBE0-D3(BJ)": {"bonds_to_the_centre": [{"ligand": "OMe", "count": 2, "distances_Å": {"Cd–O": 1.992}, "bond_order": 0.48, "relaxed_force_constant_N_per_m": 258, "ligand's_intrinsic_charge_e": -0.7}, {"ligand": "OMe", "count": 2, "binds": "bridging", "distances_Å": {"Cd–O": [2.115, 2.171]}, "sum_of_those_bonds'_orders": 0.45, "ligand's_intrinsic_charge_e": -0.75}], "angles_degrees": {"O–Cd–O": [78, 129, 153]}, "distance_between_the_centres_Å": 3.341, "bond_order_between_the_centres": 0.0, "centre's_charge_e": {"intrinsic": 1.45, "Bader": 1.26}, "dipole_moment_D": 0.01, "highest_filled_level_eV": -6.85, "orbital_gap_eV": 5.15, "zero_point_energy_kJ_per_mol": 432.3, "entropy_at_298_K_J_per_mol_K": 588, "strongest_harmonic_infrared_bands_[cm⁻¹,km/mol]": [[515, 215], [1110, 491], [1120, 440], [2955, 305], [2996, 356]], "atoms_Å": "Cd 0.000 0.000 0.000; C 1.436 -1.636 2.030; O 0.242 -0.982 1.716; H 2.302 -0.960 2.084; H 1.331 -2.100 3.019; H 1.691 -2.440 1.324; C 1.791 0.281 -2.606; O 0.650 0.685 -1.892; H 1.970 0.946 -3.456; H 2.685 0.307 -1.973; H 1.685 -0.738 -2.997; Cd -1.062 1.823 -2.591; C -2.476 3.514 -4.592; O -1.302 2.813 -4.302; H -2.681 4.332 -3.886; H -2.376 3.967 -5.586; H -3.370 2.874 -4.620; C -2.862 1.527 0.007; O -1.716 1.131 -0.703; H -3.038 0.862 0.858; H -2.766 2.548 0.397; H -3.754 1.492 -0.628"}}, {"species": "Cd(OMe)2", "name": "dimethoxocadmium", "formula": "C2H6CdO2", "spin": "singlet", "starts_relaxed": {"by the learned potential": 32, "by DFT, until clearly higher": 1}, "in_PBE0-D3(BJ)": {"bonds_to_the_centre": [{"ligand": "OMe", "count": 2, "distances_Å": {"Cd–O": 1.958}, "bond_order": 0.48, "relaxed_force_constant_N_per_m": 291, "ligand's_intrinsic_charge_e": -0.68}], "angles_degrees": {"O–Cd–O": [175]}, "centre's_charge_e": {"intrinsic": 1.36, "Bader": 1.18}, "dipole_moment_D": 1.08, "highest_filled_level_eV": -7.21, "orbital_gap_eV": 5.75, "zero_point_energy_kJ_per_mol": 215.0, "entropy_at_298_K_J_per_mol_K": 376, "strongest_harmonic_infrared_bands_[cm⁻¹,km/mol]": [[584, 83], [1116, 434], [2970, 256], [3018, 125], [3054, 81]], "atoms_Å": "Cd 0.000 0.000 0.000; C -1.217 -2.081 1.708; O -0.651 -0.800 1.665; H -0.531 -2.870 1.371; H -2.138 -2.165 1.116; H -1.480 -2.303 2.749; C 1.886 1.204 -1.931; O 0.544 0.933 -1.634; H 2.506 0.300 -2.001; H 2.360 1.877 -1.204; H 1.926 1.699 -2.907"}}], "notes_on_the_results": {"remarks": ["The dimer is bridged by 2 OMe."]}, "run_times": ["search over shapes, conformers and spins, with the learned potential OrbMol-v2, 2 runs (11 to 22 atoms): 43 to 230 s each on 4 vCPUs (AMD EPYC).", "PBE0-D3(BJ) relaxations and vibrations, in the DFT code (22 atoms): 435 s on 16 vCPUs (AMD EPYC).", "single points in four functionals, with PBE0's charges and bond orders, in the DFT code (22 atoms): 122 s on 16 vCPUs (AMD EPYC).", "PBE0-D3(BJ) relaxations and vibrations, in the DFT code (11 atoms): 138 s on 4 vCPUs (AMD EPYC).", "single points in four functionals, with PBE0's charges and bond orders, in the DFT code (11 atoms): 87 s on 4 vCPUs (AMD EPYC).", "PBE0 single points without and with spin–orbit coupling, in the DFT code (22 atoms): 40 s on 8 vCPUs (AMD EPYC).", "CCSD(T) in a triple-zeta basis, and MP2 in a quadruple-zeta one, in the DFT code (22 atoms): 35 s on one H200.", "PBE0 single points without and with spin–orbit coupling, in the DFT code (11 atoms): 7 s on 4 vCPUs (AMD EPYC).", "CCSD(T) in a triple-zeta basis, and MP2 in a quadruple-zeta one, in the DFT code (11 atoms): 71 s on 16 vCPUs (AMD EPYC)."]}